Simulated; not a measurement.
{"formula": "CuGaS2", "space_group": "I-42d", "property": "relaxed structure and ground state", "method": {"name": "LDA", "program": "dft", "in_general": "The crystal is relaxed with density functional theory in a plane-wave PAW code, using LDA, the local density approximation, with spin. DFT starts from a learned potential's guess (PET-MAD or PET-OMat) where that lies near the starting structure, and from the starting structure too where the guess goes far. A few collinear magnetic orders are tried wherever a moment survives, and the relaxation keeps the starting symmetry unless such an order lowers it. All this is at 0 K, for perfectly ordered crystals, without zero-point energy, spin–orbit coupling, a Hubbard U or long-range dispersion forces.", "caveats": ["Its PAW files were made for PBE, and in tests two programs' LDA formation energies typically differed by 0.01 eV per atom, and by 0.02 in oxides."]}, "values": {"volume_Å3_per_atom": 17.72, "density_g_per_cm3": 4.63, "formation_energy_eV_per_atom": -0.642, "band_gap_eV": 0.9, "least_direct_gap_eV": 0.9, "magnetic_order": "none"}, "structure": {"cell": {"a": 5.224, "c": 10.385}, "sites": [["Cu", "4a", 0, 0, 0], ["Ga", "4b", 0, 0, 0.5], ["S", "8d", 0.2442, 0.25, 0.125]], "relaxed_in": "LDA", "starting_structure": "a measured one from the Crystallography Open Database", "before_relaxation": {"space_group": "I-42d", "cell": {"a": 5.347, "c": 10.474}, "sites": [["Cu", "4a", 0, 0, 0], ["Ga", "4b", 0, 0, 0.5], ["S", "8d", 0.2538, 0.25, 0.125]]}}, "measured": ["Measured at an unlisted temperature: a = 5.347 Å and c = 10.474 Å (Abrahams and Bernstein, The Journal of Chemical Physics, 1973; COD 9009886). The relaxed volume is 5.4% smaller. In the measured cell, the relaxed fractional coordinates put every atom within 0.06 Å of its measured place."], "notes_on_the_results": {"notes": ["Relaxed CuGaS₂: space group I-42d, 8 atoms in the primitive cell, 17.72 Å³ per atom, 4.63 g/cm³", "Neighbours: Cu has 4 S at 2.24 Å [CuS₄ tetrahedron]. Ga has 4 S at 2.28 Å [GaS₄ tetrahedron]. S has 2 Cu at 2.24 Å and 2 Ga at 2.28 Å. The shortest Cu–Cu distance is 3.68 Å, Cu–Ga 3.68 Å and Ga–Ga 3.68 Å.", "Formation energy: −0.642 eV per atom, from fcc Cu (space group Fm-3m), α-Ga (space group Cmce) and orthorhombic S₈ (space group Fddd).", "Magnetism: no moments survive from a start with parallel spins.", "Band gap (LDA): 0.90 eV, direct, at Γ."]}, "run_times": {"this_calculation": ["LDA single point, 3 runs (8 atoms): from 5 s (245 k-points) to 6 s (256 k-points) on 4 vCPUs (Intel Xeon), summing to 17 s.", "LDA relaxation (8 atoms, 147 k-points, 5 steps): 15 s on 4 vCPUs (Intel Xeon).", "LDA single point with band energies, 2 runs (8 atoms, 147 k-points): 5 s (bands at 3 k-points) and 11 s (bands at 90 k-points) on 4 vCPUs (AMD EPYC).", "Together these used 3.2 vCPU-minutes."]}}